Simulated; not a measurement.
{"material": "Pnma GeSe(001) on I4/mmm Ba₄As₂O(001)", "family": "junctions of semiconductors and insulators", "design": {"substrate": "Ba4As2O", "film": "GeSe", "fit": 1}, "method": "One abrupt interface between two stoichiometric slabs in vacuum, at 0 K, with the film strained to the substrate. Indices are on the axes of each space group's standard setting. Each crystal was relaxed beforehand in r²SCAN+rVV10 in VASP. The learned potential PET-MAD ranked its faces and endings, and with D3 chose the arrangement, and but for magnetic metals and some other magnets set the film's thinning and inner displacements and each slab's far face, which DFT holds as they are. r²SCAN+rVV10 in our DFT code (PAW, 480 eV, dipole correction) relaxed up to 6 Å on each side of the interface, and the same atoms of each slab alone, for up to three pairs of endings. The values are those of the pair with the highest work of separation less the cost of its two cuts, which is the potential's less what the bare slabs gain in DFT. Band edges are those of the unstrained bulk crystals in HSE06, plus any spin–orbit shift from r²SCAN in VASP, lined up by the atoms' potentials in each slab's middle, and followed to the interface along any field there.", "check_against_measurements": {"summary": "The valence offsets were compared with published measurements on 103 pairs, whatever face was measured, and the conduction offsets on 40, many of them derived from measured gaps. They were 0.91 and 0.93 eV off (root mean square). Half of the valence offsets were within 0.38 eV, but 19 missed by over 1 eV, and the worst by 3.9 eV. Sorted afterwards, those with a face that is said to be made neutral by a partly filled plane, or with a warning of a field, did no better than predicting no change, and those with a gap of over 6 eV were about 1.2 eV off. The work and the dipole are unchecked. About a fifth of the library was added after this comparison: most of its magnets, ordered alloys and semimetals, every crystal of over 24 atoms, and those with Pr, Nd or a noble gas.", "properties": {"valence offset": {"bar": "missed, with a mean error in a change of 0.92 eV, against a bar of 0.35 and 1.76 for predicting no change", "least_change_taken_as_resolved": "0.95 eV"}, "conduction offset": {"bar": "missed, with a mean error in a change of 0.70 eV, against a bar of 0.35 and 1.42 for predicting no change", "least_change_taken_as_resolved": "0.95 eV"}}}, "known_limit": "Our DFT code often warns that a k-mesh, which is shifted off Γ, lacks the crystal's symmetry. For 107 bulk crystals with that warning, the HSE06 gaps were within 0.1 eV of VASP's. Its effect on the slabs is untested.", "warnings": ["Nothing tests how far the two crystals would react in time, or whether this interface could be grown. Other faces, endings or oxygen contents can give very different values."], "caution": "Some of these results are doubtful; see the notes after them.", "substrate": {"formula": "Ba4As2O", "space_group": "I4/mmm", "lattice_lengths_A": [5.136, 5.136, 17.242], "face": "(001)", "cells_in_the_ending": 1, "outer_planes_before_relaxing": "Ba, As at 0.7 Å", "on_the_relaxed_bare_face": "each element's outermost atom lies at a depth of 0.0 Å for Ba, 0.7 Å for As and 2.5 Å for O", "hse06_gap_eV": 1.13, "r2scan_rvv10_gap_without_spin_orbit_coupling_eV": 0.94, "spin_orbit_coupling_included": true, "bare_ionisation_energy_eV": 3.31, "bare_electron_affinity_eV": 2.17}, "film": {"formula": "GeSe", "space_group": "Pnma", "lattice_lengths_A": [10.904, 3.785, 4.571], "face": "(001)", "cells_in_the_ending": 1, "outer_planes_before_relaxing": "Ge, Se₂ at 1.8 Å, Ge at 2.3 Å", "on_the_relaxed_bare_face": "each element's outermost atom lies at a depth of 0.0 Å for Ge and 1.3 Å for Se", "note": "The lattice lengths are the unstrained crystal's, and the bare levels the strained film's.", "hse06_gap_eV": 1.33, "r2scan_rvv10_gap_without_spin_orbit_coupling_eV": 1.04, "spin_orbit_coupling_included": true, "bare_ionisation_energy_eV": 4.87, "bare_electron_affinity_eV": 3.54}, "fit": "2 cells of GeSe(001) on 3 of Ba₄As₂O(001), with [010] along [1-10], in 79.1 Å² and 143 atoms; the film is strained by −0.1% and −4.1% in the plane and +3.1% along its normal", "values": {"valence_offset_eV": -1.21, "conduction_offset_eV": -1.02, "work_of_separation_J_per_m2": 0.94, "shortest_distance_across_A": 2.35, "interface_dipole_eV": 0.35, "alignment": "staggered (type II), with the lower conduction edge in GeSe and the higher valence edge in Ba₄As₂O"}, "standard_errors": {"valence_offset_eV": 0.2, "conduction_offset_eV": 0.2, "interface_dipole_eV": 0.2}, "definitions": {"valence_offset_eV": "The film's valence edge less the substrate's.", "conduction_offset_eV": "The film's conduction edge less the substrate's.", "work_of_separation_J_per_m2": "The energy to part the interface into two relaxed slabs, with the film still strained.", "shortest_distance_across_A": "The shortest distance between an atom of the substrate and one of the film.", "interface_dipole_eV": "How far joining raises the film's levels against the substrate's, from where a common vacuum level puts them.", "standard_errors": "Rough allowances for tied endings, a field in a slab, charge in r²SCAN's bands or a semimetal's gap on the k-mesh. They aren't statistical, and leave out the method's own error."}, "search": ["the learned potential PET-MAD, with D3's dispersion, relaxed 32 placings, and has a work of separation of 1.04 J/m² for this one", "Ba₄As₂O ends, before relaxing and in one cell of its face, in Ba, As at 0.7 Å", "GeSe ends, before relaxing and in one cell of its face, in Ge, Se₂ at 1.8 Å, Ge at 2.3 Å"], "other_endings": [], "bonding": "shortest distance across 2.35 Å (Ge–As, the film's atom first); contacts within 1.17 times their covalent radii and 0.7 Å of both atoms' shortest: Ge–As 2.5 per nm² at 2.35–2.38 Å, Se–Ba 12.6 per nm² at 3.29–3.83 Å, Ge–Ba 1.3 per nm² at 3.43 Å", "structure": {"cell_A": [[5.136, 5.136, 0.0], [-10.272, 5.136, 0.0], [0.0, 0.0, 64.0]], "symbols": "Ba As Ba Ba O As Ba Ba As Ba Ba O As Ba Ba As Ba Ba O As Ba Ba As Ba Ba O As Ba Ba As Ba Ba O As Ba Ba As Ba Ba O As Ba Ba As Ba Ba O As Ba Ba As Ba Ba O As Ba Ba As Ba Ba O As Ba Ge Se Se Ge Ge Se Se Ge Ge Se Se Ge Ge Se Se Ge Ge Se Se Ge Ge Se Se Ge Ge Se Se Ge Ge Se Se Ge Ge Se Se Ge Ge Se Se Ge Ge Se Se Ge Ge Se Se Ge Ge Se Se Ge Ge Se Se Ge Ge Se Se Ge Ge Se Se Ge Ge Se Se Ge Ge Se Se Ge Ge Se Se Ge Ge Se Se Ge", "substrate_atoms": 63, "positions_from_the_learned_potential_A": [[-5.13, 5.15, 7.45], [-2.57, 7.7, 8.18], [-2.57, 5.14, 10.43], [-5.14, 7.71, 10.43], [-5.13, 5.14, 10.01], [-2.57, 7.7, 12.92], [-5.14, 5.14, 13.6], [-2.57, 7.7, 16.18], [-5.14, 5.14, 16.86], [-5.14, 7.7, 19.2], [-2.57, 5.14, 19.2], [-2.57, 7.7, 19.2], [-5.14, 5.14, 21.54], [-2.57, 7.7, 22.22], [-5.14, 5.14, 24.8], [-2.57, 7.7, 25.48], [-2.57, 5.15, 27.8], [-5.04, 7.73, 27.73], [-5.15, 5.11, 27.41], [-2.55, 7.69, 30.05], [-5.39, 4.72, 31.21], [0.0, 0.01, 7.45], [2.56, 2.57, 8.18], [-7.71, 5.14, 10.43], [-0.0, 2.57, 10.43], [0.0, 0.0, 10.01], [2.57, 2.57, 12.92], [0.0, 0.0, 13.6], [2.57, 2.57, 16.18], [0.0, 0.0, 16.86], [0.0, 2.57, 19.2], [-7.7, 5.14, 19.2], [2.57, 2.57, 19.2], [0.0, 0.0, 21.54], [2.57, 2.57, 22.22], [0.0, 0.0, 24.8], [2.57, 2.57, 25.48], [-7.72, 5.17, 27.82], [-0.07, 2.57, 27.94], [-0.04, 0.06, 27.39], [-7.01, 7.45, 30.24], [-4.72, 8.94, 32.11], [0.0, 5.15, 7.45], [-2.57, 2.57, 8.18], [2.57, 5.14, 10.43], [-5.14, 2.57, 10.43], [0.0, 5.14, 10.01], [-2.57, 2.57, 12.92], [0.0, 5.14, 13.6], [-2.57, 2.57, 16.18], [0.0, 5.14, 16.86], [-0.0, 7.7, 19.2], [2.57, 5.14, 19.2], [-2.57, 2.57, 19.2], [0.0, 5.14, 21.54], [-2.57, 2.57, 22.22], [0.0, 5.14, 24.8], [-2.57, 2.57, 25.48], [2.56, 5.08, 27.98], [-0.03, 7.65, 27.75], [0.04, 5.07, 27.34], [-2.85, 2.83, 30.09], [-1.16, 5.54, 32.01], [-6.15, 8.26, 56.55], [-4.14, 8.81, 55.16], [-0.03, 2.13, 55.25], [-2.32, 7.0, 54.66], [1.55, 3.12, 53.54], [-3.82, 5.93, 52.95], [-0.22, 4.89, 52.88], [-5.61, 7.71, 52.29], [-1.71, 3.81, 51.15], [-4.1, 8.77, 50.58], [0.05, 2.07, 50.45], [-2.33, 7.01, 49.95], [1.52, 3.16, 48.71], [-3.8, 5.92, 48.21], [-0.25, 4.92, 48.09], [-5.58, 7.68, 47.59], [-1.73, 3.82, 46.35], [-4.1, 8.77, 45.86], [0.05, 2.07, 45.73], [-2.33, 7.01, 45.23], [1.52, 3.16, 43.99], [-3.8, 5.92, 43.5], [-0.25, 4.92, 43.37], [-5.58, 7.68, 42.88], [-1.73, 3.82, 41.63], [-4.1, 8.77, 41.15], [0.05, 2.07, 41.02], [-2.33, 7.01, 40.52], [1.52, 3.16, 39.28], [-3.8, 5.92, 38.78], [-0.26, 4.94, 38.55], [-5.61, 7.63, 38.28], [-1.74, 3.85, 36.84], [-4.11, 8.79, 36.55], [0.11, 2.1, 36.27], [-2.42, 7.02, 35.64], [1.99, 2.8, 34.69], [-3.96, 6.05, 33.9], [2.03, 5.02, 32.88], [1.35, 3.58, 30.9], [-8.71, 5.69, 56.55], [-6.7, 6.25, 55.16], [2.54, 4.7, 55.25], [-4.88, 4.43, 54.66], [-1.02, 0.56, 53.54], [-6.39, 3.37, 52.95], [-2.79, 2.33, 52.88], [-8.18, 5.15, 52.29], [0.86, 6.38, 51.15], [-6.67, 6.21, 50.58], [2.62, 4.63, 50.45], [-4.9, 4.45, 49.95], [-1.05, 0.59, 48.71], [-6.37, 3.35, 48.21], [-2.82, 2.35, 48.09], [-8.14, 5.11, 47.59], [0.84, 6.39, 46.35], [-6.67, 6.21, 45.86], [2.62, 4.63, 45.73], [-4.9, 4.45, 45.23], [-1.05, 0.59, 43.99], [-6.37, 3.35, 43.5], [-2.82, 2.35, 43.37], [-8.14, 5.11, 42.88], [0.84, 6.39, 41.63], [-6.67, 6.21, 41.15], [2.62, 4.63, 41.02], [-4.9, 4.45, 40.52], [-1.05, 0.59, 39.28], [-6.37, 3.35, 38.78], [-2.82, 2.38, 38.55], [-8.1, 5.14, 38.28], [0.9, 6.38, 36.84], [-6.64, 6.15, 36.46], [2.66, 4.54, 36.46], [-4.92, 4.41, 35.58], [4.57, 5.22, 35.05], [-6.52, 3.37, 33.93], [0.14, 1.94, 32.33], [-2.41, 2.32, 32.41]], "relaxed_positions_A": [[-5.13, 5.15, 7.45], [-2.57, 7.7, 8.18], [-2.57, 5.14, 10.43], [-5.14, 7.71, 10.43], [-5.13, 5.14, 10.01], [-2.57, 7.7, 12.92], [-5.14, 5.14, 13.6], [-2.57, 7.7, 16.18], [-5.14, 5.14, 16.86], [-5.14, 7.7, 19.2], [-2.57, 5.14, 19.2], [-2.57, 7.7, 19.2], [-5.14, 5.14, 21.54], [-2.57, 7.7, 22.22], [-5.14, 5.14, 24.8], [-2.57, 7.7, 25.48], [-2.57, 5.15, 27.79], [-5.06, 7.73, 27.7], [-5.15, 5.11, 27.52], [-2.57, 7.72, 30.08], [-5.41, 4.77, 31.07], [0.0, 0.01, 7.45], [2.56, 2.57, 8.18], [-7.71, 5.14, 10.43], [-0.0, 2.57, 10.43], [0.0, 0.0, 10.01], [2.57, 2.57, 12.92], [0.0, 0.0, 13.6], [2.57, 2.57, 16.18], [0.0, 0.0, 16.86], [0.0, 2.57, 19.2], [-7.7, 5.14, 19.2], [2.57, 2.57, 19.2], [0.0, 0.0, 21.54], [2.57, 2.57, 22.22], [0.0, 0.0, 24.8], [2.57, 2.57, 25.48], [-7.74, 5.16, 27.77], [-0.05, 2.58, 27.88], [-0.05, 0.05, 27.39], [-7.08, 7.51, 30.24], [-4.77, 9.0, 32.07], [0.0, 5.15, 7.45], [-2.57, 2.57, 8.18], [2.57, 5.14, 10.43], [-5.14, 2.57, 10.43], [0.0, 5.14, 10.01], [-2.57, 2.57, 12.92], [0.0, 5.14, 13.6], [-2.57, 2.57, 16.18], [0.0, 5.14, 16.86], [0.0, 7.7, 19.2], [2.57, 5.14, 19.2], [-2.57, 2.57, 19.2], [0.0, 5.14, 21.54], [-2.57, 2.57, 22.22], [0.0, 5.14, 24.8], [-2.57, 2.57, 25.48], [2.56, 5.1, 27.92], [-0.04, 7.65, 27.72], [0.02, 5.08, 27.34], [-2.84, 2.78, 30.18], [-1.13, 5.62, 32.02], [-6.12, 8.24, 56.54], [-4.11, 8.8, 55.15], [0.0, 2.12, 55.24], [-2.29, 6.98, 54.65], [1.58, 3.11, 53.53], [-3.79, 5.92, 52.95], [-0.19, 4.88, 52.87], [-5.58, 7.7, 52.29], [-1.68, 3.8, 51.15], [-4.07, 8.76, 50.57], [0.08, 2.05, 50.44], [-2.3, 7.0, 49.94], [1.55, 3.15, 48.7], [-3.78, 5.9, 48.2], [-0.22, 4.9, 48.08], [-5.55, 7.66, 47.59], [-1.7, 3.8, 46.34], [-4.07, 8.76, 45.85], [0.08, 2.05, 45.72], [-2.3, 7.0, 45.23], [1.55, 3.15, 43.99], [-3.78, 5.9, 43.49], [-0.22, 4.9, 43.36], [-5.55, 7.66, 42.87], [-1.7, 3.8, 41.63], [-4.07, 8.76, 41.14], [0.08, 2.05, 41.01], [-2.3, 7.0, 40.51], [1.55, 3.15, 39.27], [-3.78, 5.9, 38.77], [-0.21, 4.93, 38.57], [-5.59, 7.61, 38.2], [-1.67, 3.82, 36.82], [-4.06, 8.76, 36.52], [0.17, 2.09, 36.23], [-2.39, 7.04, 35.54], [1.88, 2.76, 34.38], [-4.0, 6.11, 33.84], [1.98, 5.05, 33.0], [1.33, 3.64, 30.92], [-8.69, 5.68, 56.54], [-6.68, 6.23, 55.15], [2.57, 4.68, 55.24], [-4.86, 4.41, 54.65], [-0.99, 0.54, 53.53], [-6.36, 3.35, 52.95], [-2.76, 2.31, 52.87], [-8.15, 5.13, 52.29], [0.89, 6.37, 51.15], [-6.64, 6.19, 50.57], [2.64, 4.62, 50.44], [-4.87, 4.43, 49.94], [-1.02, 0.58, 48.7], [-6.34, 3.33, 48.2], [-2.79, 2.34, 48.08], [-8.12, 5.09, 47.59], [0.87, 6.37, 46.34], [-6.64, 6.19, 45.85], [2.64, 4.62, 45.72], [-4.87, 4.43, 45.23], [-1.02, 0.58, 43.99], [-6.34, 3.33, 43.49], [-2.79, 2.34, 43.36], [-8.12, 5.09, 42.87], [0.87, 6.37, 41.63], [-6.64, 6.19, 41.14], [2.64, 4.62, 41.01], [-4.87, 4.43, 40.51], [-1.02, 0.58, 39.27], [-6.34, 3.33, 38.77], [-2.77, 2.36, 38.56], [-8.05, 5.14, 38.22], [0.99, 6.3, 36.81], [-6.58, 6.12, 36.42], [2.68, 4.45, 36.49], [-4.88, 4.41, 35.51], [4.51, 5.2, 35.06], [-6.55, 3.47, 33.87], [0.08, 2.06, 32.48], [-2.56, 2.45, 32.51]], "largest_force_eV_per_A": 0.046}, "notes_on_the_results": {"warnings": ["The slab of Ba₄As₂O carries a field, by which its levels are put 0.48 eV higher at the interface than in its middle. The values are less sure for that.", "In r²SCAN's narrower gaps the two crystals' bands overlap, so charge that passes between them may make the offsets too small.", "The joined cell has rearranged, moving an atom of Ba in Ba₄As₂O by 1.8 Å and an atom of Ge in GeSe by 3.3 Å, and another search could end elsewhere.", "The crystals have begun to react or mix, and the values include that. These atoms have lost at least half of their shortest bonds to their own crystal, and are bonded to the other: 2 Ba of Ba₄As₂O (from O to Se).", "The calculated cell of GeSe differs in shape from its measured one by over 5%, so the fit and the strains may not be the real crystal's."]}, "run_times": ["structure search with the learned potential PET-MAD and D3 (143 atoms): 279 s on 16 vCPUs (AMD EPYC).", "r²SCAN+rVV10 potentials and edges of a bulk crystal in our DFT code, 2 runs (7 to 8 atoms): 6 to 7 s each on 16 vCPUs (AMD EPYC).", "HSE06 band edges of a bulk crystal in our DFT code, 2 runs (7 to 8 atoms): 10 s each on 16 vCPUs (AMD EPYC).", "r²SCAN+rVV10 relaxation of a slab in our DFT code, 3 runs (63 to 143 atoms): 84 to 1,007 s each on 16 vCPUs (Intel Xeon).", "r²SCAN+rVV10 single point of a slab in our DFT code, 3 runs (63 to 143 atoms): 44 to 517 s each on 16 vCPUs (AMD EPYC, Intel Xeon)."]}